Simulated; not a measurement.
{"material": "Pa-3 PdAs₂(100) on P6₃/mmc Hf₂S(0001)", "family": "joints between two conductors", "design": {"substrate": "Hf2S", "film": "PdAs2", "fit": 1}, "method": "One abrupt interface between two stoichiometric slabs in vacuum, at 0 K, with the film strained to the substrate. Indices are on the axes of each space group's standard setting. Each crystal was relaxed beforehand in r²SCAN+rVV10 in VASP. The learned potential PET-MAD ranked its faces and endings, and with D3 chose the arrangement, and but for magnetic metals and some other magnets set the film's thinning and inner displacements and each slab's far face, which DFT holds as they are. r²SCAN+rVV10 in our DFT code (PAW, 480 eV, dipole correction) relaxed up to 6 Å on each side of the interface, and the same atoms of each slab alone, for up to three pairs of endings. The values are those of the pair with the highest work of separation less the cost of its two cuts, which is the potential's less what the bare slabs gain in DFT.", "check_against_measurements": {"summary": "The works were compared with published values for 30 pairs. The 6 pairs of solid elements, whose values rest on estimated surface energies, were 0.27 J/m² off (root mean square), but the 24 of a metal on a carbide, nitride or boride, mostly measured as liquid drops and then raised by 28% (the median by which the solid metals' calculated surface energies exceed their liquids' measured surface tensions), were 1.3 J/m² too high on average, and their differences hardly beat predicting none (1.15 against 1.26 J/m²). The work functions of 41 faces, nearly all of elements, were 0.31 eV off, and 0.11 eV too low on average. Works between other compounds, and the distance, are unchecked. About a fifth of the library was added after this comparison: most of its magnets, ordered alloys and semimetals, every crystal of over 24 atoms, and those with Pr, Nd or a noble gas.", "properties": {"work of separation": {"bar": "missed, with an error in a change of 1.18 J/m², against a bar of 0.45 and 1.44 for predicting no change", "least_change_taken_as_resolved": "1.45 J/m²"}, "contact potential": {"bar": "missed, with an error in a change of 0.41 eV, against a bar of 0.30 and 0.82 for predicting no change", "least_change_taken_as_resolved": "0.45 eV"}}}, "warnings": ["Nothing tests how far the two crystals would react in time, or whether this interface could be grown. Other faces, endings or oxygen contents can give very different values."], "caution": "Some of these results are doubtful; see the notes after them.", "substrate": {"formula": "Hf2S", "space_group": "P6_3/mmc", "lattice_lengths_A": [3.366, 3.366, 11.71], "face": "(0001)", "cells_in_the_ending": 1, "outer_planes_before_relaxing": "Hf, Hf at 2.3 Å", "on_the_relaxed_bare_face": "each element's outermost atom lies at a depth of 0.0 Å for Hf and 4.1 Å for S", "bare_work_function_eV": 4.5}, "film": {"formula": "PdAs2", "space_group": "Pa-3", "lattice_lengths_A": [6.01, 6.01, 6.01], "face": "(100)", "cells_in_the_ending": 1, "outer_planes_before_relaxing": "As₂, Pd₂ at 0.7 Å, As₂ at 1.4 Å", "on_the_relaxed_bare_face": "each element's outermost atom lies at a depth of 0.0 Å for As and 0.7 Å for Pd", "note": "The lattice lengths are the unstrained crystal's, and the bare levels the strained film's.", "bare_work_function_eV": 5.11}, "fit": "4 cells of PdAs₂(100) on 15 of Hf₂S(0001), with [001] along [7-5-20], in 147.2 Å² and 186 atoms; the film is strained by +2.9% and −1.0% in the plane and −0.4% along its normal", "values": {"work_of_separation_J_per_m2": 3.45, "shortest_distance_across_A": 2.52, "contact_potential_eV": 0.61}, "standard_errors": {}, "definitions": {"work_of_separation_J_per_m2": "The energy to part the interface into two relaxed slabs, with the film still strained.", "shortest_distance_across_A": "The shortest distance between an atom of the substrate and one of the film.", "contact_potential_eV": "The film's work function less the substrate's, on the bare faces that join."}, "search": ["the learned potential PET-MAD, with D3's dispersion, relaxed 32 placings of 2 pairs of endings, and has a work of separation of 3.63 J/m² for this one", "Hf₂S ends, before relaxing and in one cell of its face, in Hf, Hf at 2.3 Å", "PdAs₂ ends, before relaxing and in one cell of its face, in As₂, Pd₂ at 0.7 Å, As₂ at 1.4 Å"], "other_endings": [], "bonding": "shortest distance across 2.52 Å (As–Hf, the film's atom first); contacts within 1.17 times their covalent radii and 0.7 Å of both atoms' shortest: As–Hf 19.0 per nm² at 2.52–3.42 Å, Pd–Hf 10.9 per nm² at 2.85–3.54 Å", "structure": {"cell_A": [[-3.366, 11.659, 0.0], [-11.78, -2.915, 0.0], [0.0, 0.0, 35.84]], "symbols": "S Hf Hf S Hf Hf S Hf Hf S Hf Hf S Hf Hf S Hf Hf S Hf Hf S Hf Hf S Hf Hf S Hf Hf S Hf Hf S Hf Hf S Hf Hf S Hf Hf S Hf Hf S Hf Hf S Hf Hf S Hf Hf S Hf Hf S Hf Hf S Hf Hf S Hf Hf S Hf Hf S Hf Hf S Hf Hf S Hf Hf S Hf Hf S Hf Hf S Hf Hf S Hf Hf As As Pd Pd As As As As Pd Pd As As As As Pd Pd As As As As Pd Pd As As As As Pd Pd As As As As Pd Pd As As As As Pd Pd As As As As Pd Pd As As As As Pd Pd As As As As Pd Pd As As As As Pd Pd As As As As Pd Pd As As As As Pd Pd As As As As Pd Pd As As As As Pd Pd As As As As Pd Pd As As", "substrate_atoms": 90, "positions_from_the_learned_potential_A": [[-10.1, -0.0, 6.9], [-10.1, 1.94, 8.44], [-8.41, 0.97, 10.85], [-10.11, -0.01, 12.61], [-8.39, 0.89, 14.34], [-10.24, 1.62, 16.51], [-11.78, 2.91, 6.9], [-11.78, 4.86, 8.44], [-10.1, 3.89, 10.85], [-11.78, 2.96, 12.62], [-9.98, 3.82, 14.34], [-11.47, 4.65, 16.66], [-13.46, 5.83, 6.9], [-13.46, 7.77, 8.44], [-11.78, 6.8, 10.85], [-13.44, 5.83, 12.65], [-11.73, 6.78, 14.43], [-13.43, 7.75, 16.74], [-6.73, -0.0, 6.9], [-6.73, 1.94, 8.44], [-5.05, 0.97, 10.85], [-6.72, -0.05, 12.63], [-5.09, 0.94, 14.4], [-6.99, 1.8, 16.92], [-8.42, 2.91, 6.9], [-8.41, 4.86, 8.44], [-6.73, 3.89, 10.85], [-8.37, 2.89, 12.62], [-6.66, 3.82, 14.47], [-8.22, 4.82, 16.88], [-10.1, 5.83, 6.9], [-10.1, 7.77, 8.44], [-8.41, 6.8, 10.85], [-10.07, 5.82, 12.65], [-8.36, 6.74, 14.44], [-9.91, 7.61, 16.92], [-11.78, 8.74, 6.9], [-8.41, -0.97, 8.44], [-10.1, 9.72, 10.85], [-11.79, 8.73, 12.65], [-10.07, 9.6, 14.42], [-8.44, -1.09, 16.66], [-3.37, -0.0, 6.9], [-3.36, 1.94, 8.44], [-1.68, 0.97, 10.85], [-3.41, 0.02, 12.58], [-1.76, 1.05, 14.23], [-3.46, 2.1, 16.7], [-5.05, 2.91, 6.9], [-5.05, 4.86, 8.44], [-3.37, 3.89, 10.85], [-5.05, 2.91, 12.63], [-3.36, 3.94, 14.36], [-5.01, 5.06, 16.71], [-6.73, 5.83, 6.9], [-6.73, 7.77, 8.44], [-5.05, 6.8, 10.85], [-6.71, 5.81, 12.66], [-5.01, 6.88, 14.37], [-6.68, 8.04, 16.61], [-8.42, 8.74, 6.9], [-5.05, -0.97, 8.44], [-6.73, 9.72, 10.85], [-8.41, 8.71, 12.64], [-6.75, 9.82, 14.31], [-5.2, -1.04, 16.85], [-3.37, 11.66, 6.9], [-11.78, -0.97, 8.44], [-10.1, -1.94, 10.85], [-0.0, 0.0, 12.6], [-10.19, -1.92, 14.4], [-12.1, -0.83, 16.64], [-1.68, 2.91, 6.9], [-1.68, 4.86, 8.44], [-11.78, 0.97, 10.85], [-1.71, 2.95, 12.56], [-11.89, 1.01, 14.28], [-1.8, 4.9, 16.9], [-3.37, 5.83, 6.9], [-3.36, 7.77, 8.44], [-13.46, 3.89, 10.85], [-3.35, 5.87, 12.64], [-13.46, 3.92, 14.47], [-3.32, 8.0, 16.94], [-5.05, 8.74, 6.9], [-5.05, 10.68, 8.44], [-3.37, 9.72, 10.85], [-5.05, 8.77, 12.61], [-3.37, 9.72, 14.37], [-4.93, 10.97, 16.53], [-1.6, 1.77, 28.92], [-14.49, 7.92, 28.94], [-5.15, 0.04, 28.21], [-4.63, 9.53, 28.21], [-2.66, -0.08, 27.78], [-5.09, 2.48, 27.75], [-2.09, 3.1, 25.99], [-11.49, -2.37, 25.98], [-7.59, 8.7, 25.33], [-2.15, 0.68, 25.34], [-5.54, 9.94, 24.66], [-4.57, 0.84, 24.67], [-1.62, 1.54, 22.99], [-14.43, 7.79, 23.03], [-5.06, -0.04, 22.35], [-4.71, 9.41, 22.35], [-2.6, -0.17, 21.6], [-5.04, 2.38, 21.7], [-1.93, 3.01, 19.97], [-11.63, -2.53, 18.7], [-7.76, 8.66, 19.25], [-2.23, 0.65, 19.15], [-5.62, 9.72, 18.65], [-4.67, 0.86, 18.72], [-3.29, 7.6, 28.92], [-12.8, 2.09, 28.94], [-6.83, 5.87, 28.21], [-2.95, 3.7, 28.21], [-4.34, 5.75, 27.78], [-6.77, 8.31, 27.75], [-3.78, 8.92, 25.99], [-13.17, 3.46, 25.98], [-5.91, 2.88, 25.33], [-3.83, 6.51, 25.34], [-3.86, 4.11, 24.66], [-6.25, 6.67, 24.67], [-3.34, 7.37, 23.02], [-12.66, 1.91, 23.01], [-6.79, 5.81, 22.36], [-2.96, 3.6, 22.37], [-4.34, 5.62, 21.7], [-6.81, 8.2, 21.63], [-3.84, 8.81, 20.05], [-13.19, 3.44, 19.95], [-5.91, 2.93, 19.36], [-3.81, 6.42, 19.3], [-3.77, 4.04, 18.8], [-6.33, 6.51, 18.67], [-7.49, 0.31, 28.92], [-8.6, 9.38, 28.94], [-11.04, -1.42, 28.21], [-10.52, 8.07, 28.21], [-8.55, -1.54, 27.78], [-10.98, 1.02, 27.75], [-7.98, 1.64, 25.99], [-5.6, -0.91, 25.98], [-13.48, 7.25, 25.33], [-8.04, -0.78, 25.34], [-11.43, 8.49, 24.66], [-10.46, -0.62, 24.67], [-7.52, 0.12, 23.04], [-8.49, 9.22, 23.04], [-10.96, -1.46, 22.4], [-10.58, 8.0, 22.36], [-8.57, -1.61, 21.73], [-10.93, 0.91, 21.61], [-7.92, 1.72, 20.07], [-5.61, -0.95, 20.01], [-13.64, 7.31, 19.58], [-7.98, -0.66, 19.46], [-11.68, 8.66, 18.69], [-10.3, -0.36, 18.6], [-9.18, 6.14, 28.92], [-6.91, 3.55, 28.94], [-12.72, 4.41, 28.21], [-8.84, 2.24, 28.21], [-10.23, 4.29, 27.78], [-12.66, 6.85, 27.75], [-9.67, 7.47, 25.99], [-7.28, 4.92, 25.98], [-11.8, 1.42, 25.33], [-9.72, 5.05, 25.34], [-9.75, 2.66, 24.66], [-12.14, 5.21, 24.67], [-9.23, 5.94, 23.02], [-6.78, 3.4, 23.05], [-12.68, 4.31, 22.38], [-8.87, 2.19, 22.36], [-10.25, 4.23, 21.65], [-12.65, 6.74, 21.8], [-9.81, 7.54, 19.91], [-7.38, 4.89, 20.05], [-11.77, 1.52, 19.18], [-9.83, 5.21, 19.26], [-9.47, 2.88, 18.57], [-12.39, 5.43, 18.87]], "relaxed_positions_A": [[-10.1, -0.0, 6.9], [-10.1, 1.94, 8.44], [-8.41, 0.97, 10.85], [-10.12, -0.01, 12.59], [-8.38, 0.91, 14.3], [-10.17, 1.67, 16.52], [-11.78, 2.91, 6.9], [-11.78, 4.86, 8.44], [-10.1, 3.89, 10.85], [-11.79, 2.94, 12.59], [-10.02, 3.83, 14.31], [-11.53, 4.63, 16.63], [-13.46, 5.83, 6.9], [-13.46, 7.77, 8.44], [-11.78, 6.8, 10.85], [-13.44, 5.83, 12.62], [-11.73, 6.78, 14.41], [-13.44, 7.76, 16.74], [-6.73, -0.0, 6.9], [-6.73, 1.94, 8.44], [-5.05, 0.97, 10.85], [-6.72, -0.04, 12.6], [-5.08, 0.94, 14.37], [-6.84, 1.73, 16.86], [-8.42, 2.91, 6.9], [-8.41, 4.86, 8.44], [-6.73, 3.89, 10.85], [-8.38, 2.89, 12.59], [-6.71, 3.81, 14.42], [-8.3, 4.72, 16.85], [-10.1, 5.83, 6.9], [-10.1, 7.77, 8.44], [-8.41, 6.8, 10.85], [-10.07, 5.83, 12.63], [-8.36, 6.73, 14.43], [-9.92, 7.62, 16.89], [-11.78, 8.74, 6.9], [-8.41, -0.97, 8.44], [-10.1, 9.72, 10.85], [-11.78, 8.74, 12.64], [-10.05, 9.63, 14.41], [-8.44, -1.05, 16.66], [-3.37, -0.0, 6.9], [-3.36, 1.94, 8.44], [-1.68, 0.97, 10.85], [-3.39, 0.02, 12.56], [-1.74, 1.03, 14.25], [-3.45, 2.05, 16.66], [-5.05, 2.91, 6.9], [-5.05, 4.86, 8.44], [-3.37, 3.89, 10.85], [-5.06, 2.91, 12.61], [-3.37, 3.93, 14.33], [-5.08, 4.97, 16.69], [-6.73, 5.83, 6.9], [-6.73, 7.77, 8.44], [-5.05, 6.8, 10.85], [-6.71, 5.81, 12.63], [-5.0, 6.87, 14.37], [-6.68, 8.03, 16.62], [-8.42, 8.74, 6.9], [-5.05, -0.97, 8.44], [-6.73, 9.72, 10.85], [-8.41, 8.71, 12.62], [-6.74, 9.8, 14.3], [-5.1, -1.02, 16.83], [-3.37, 11.66, 6.9], [-11.78, -0.97, 8.44], [-10.1, -1.94, 10.85], [-0.0, -0.0, 12.59], [-10.17, -1.92, 14.37], [-12.06, -0.84, 16.68], [-1.68, 2.91, 6.9], [-1.68, 4.86, 8.44], [-11.78, 0.97, 10.85], [-1.7, 2.94, 12.55], [-11.88, 1.02, 14.3], [-1.83, 4.88, 16.85], [-3.37, 5.83, 6.9], [-3.36, 7.77, 8.44], [-13.46, 3.89, 10.85], [-3.36, 5.86, 12.61], [-13.46, 3.89, 14.41], [-3.28, 7.92, 16.87], [-5.05, 8.74, 6.9], [-5.05, 10.68, 8.44], [-3.37, 9.72, 10.85], [-5.04, 8.76, 12.59], [-3.34, 9.7, 14.34], [-4.91, 10.9, 16.54], [-1.65, 1.83, 28.93], [-14.53, 7.99, 28.95], [-5.2, 0.1, 28.22], [-4.68, 9.59, 28.22], [-2.71, -0.02, 27.78], [-5.14, 2.54, 27.76], [-2.14, 3.16, 26.0], [-11.53, -2.31, 25.99], [-7.64, 8.77, 25.34], [-2.2, 0.74, 25.34], [-5.59, 10.01, 24.67], [-4.62, 0.9, 24.68], [-1.69, 1.57, 22.99], [-14.46, 7.83, 23.04], [-5.11, -0.0, 22.38], [-4.74, 9.44, 22.37], [-2.65, -0.16, 21.61], [-5.06, 2.41, 21.71], [-1.96, 3.03, 19.92], [-11.67, -2.53, 18.75], [-7.82, 8.69, 19.25], [-2.28, 0.67, 19.09], [-5.73, 9.77, 18.69], [-4.75, 0.9, 18.75], [-3.34, 7.66, 28.93], [-12.85, 2.16, 28.95], [-6.88, 5.93, 28.22], [-3.0, 3.76, 28.22], [-4.39, 5.81, 27.78], [-6.82, 8.37, 27.76], [-3.83, 8.99, 26.0], [-13.22, 3.52, 25.99], [-5.96, 2.94, 25.34], [-3.88, 6.57, 25.34], [-3.91, 4.18, 24.67], [-6.3, 6.73, 24.68], [-3.39, 7.4, 23.03], [-12.69, 1.95, 23.02], [-6.84, 5.82, 22.39], [-2.99, 3.63, 22.38], [-4.38, 5.65, 21.72], [-6.84, 8.21, 21.66], [-3.9, 8.86, 20.07], [-13.23, 3.49, 19.92], [-6.0, 3.0, 19.32], [-3.86, 6.46, 19.28], [-3.8, 4.06, 18.79], [-6.33, 6.52, 18.66], [-7.54, 0.37, 28.93], [-8.64, 9.44, 28.95], [-11.09, -1.36, 28.22], [-10.57, 8.13, 28.22], [-8.6, -1.48, 27.78], [-11.03, 1.08, 27.76], [-8.03, 1.7, 26.0], [-5.64, -0.85, 25.99], [-13.53, 7.31, 25.34], [-8.09, -0.71, 25.34], [-11.48, 8.55, 24.67], [-10.51, -0.56, 24.68], [-7.57, 0.16, 23.05], [-8.51, 9.26, 23.05], [-11.02, -1.43, 22.42], [-10.61, 8.05, 22.37], [-8.61, -1.57, 21.74], [-10.97, 0.94, 21.65], [-8.01, 1.8, 20.07], [-5.65, -0.9, 20.05], [-13.69, 7.34, 19.6], [-7.99, -0.6, 19.44], [-11.71, 8.71, 18.69], [-10.29, -0.31, 18.61], [-9.23, 6.2, 28.93], [-6.96, 3.61, 28.95], [-12.77, 4.47, 28.22], [-8.89, 2.3, 28.22], [-10.28, 4.35, 27.78], [-12.71, 6.91, 27.76], [-9.72, 7.53, 26.0], [-7.33, 4.98, 25.99], [-11.85, 1.48, 25.34], [-9.77, 5.12, 25.34], [-9.8, 2.72, 24.67], [-12.19, 5.27, 24.68], [-9.28, 5.98, 23.04], [-6.8, 3.42, 23.05], [-12.73, 4.34, 22.39], [-8.89, 2.22, 22.38], [-10.3, 4.26, 21.7], [-12.69, 6.77, 21.84], [-9.86, 7.59, 19.94], [-7.45, 4.95, 20.03], [-11.81, 1.55, 19.14], [-9.89, 5.26, 19.27], [-9.69, 2.93, 18.68], [-12.42, 5.49, 18.82]], "largest_force_eV_per_A": 0.048}, "notes_on_the_results": {"warnings": ["The joined cell has rearranged, moving an atom of As in PdAs₂ by 1.3 Å, and another search could end elsewhere."]}, "run_times": ["structure search with the learned potential PET-MAD and D3 (186 atoms): 275 s on 16 vCPUs (AMD EPYC).", "r²SCAN+rVV10 relaxation of a slab in our DFT code, 3 runs (90 to 186 atoms): 70 to 1,190 s each on 16 vCPUs (AMD EPYC).", "r²SCAN+rVV10 single point of a slab in our DFT code (186 atoms): 703 s on 60 vCPUs (AMD EPYC).", "r²SCAN+rVV10 single point of a slab in our DFT code, 2 runs (90 to 96 atoms): 147 to 160 s each on 16 vCPUs (AMD EPYC, Intel Xeon)."]}